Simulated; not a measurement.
{"formula": "CoBr2", "space_group": "P-3m1", "property": "each d shell's own U and V, and the gap and moments with them", "method": {"name": "linear response for U and V, starting from the crystal as relaxed in r²SCAN+U+rVV10 (U = 2.3 eV on Co)", "program": "dft", "settings": {"element": "Co"}, "run_in": "PBEsol+U+V", "as_run": ["The DFT code calculated U and V by linear response in PBEsol, in the ground state's magnetic order and with no atom moved, and repeated that until they were self-consistent."], "by_quantity": ["band gap, spin moment of Co: PBEsol with its own U and V"], "in_general": "U, the repulsion within a d shell, and V, that with the ligands' p shells, come from their occupations' response to shifted levels, self-consistently in PBEsol, on the ground state's structure and magnetic order. A U belongs to its functional and orbitals, here the 2+ ions'. Gaps missed measured ones by 0.7 eV on average. A 3d oxide's valence top can be falsely O p, as in LiCoO₂. The DFT code calculates the states, their responses and each U and V. Our own scripts take means, gaps and orbitals' shares from its outputs, and the middle of any V that it gives only as a range.", "caveats": ["U and V are calculated, but the orbitals on which they act were chosen here partly for giving gaps nearer to some measured ones, perhaps including this crystal's."]}, "notes": ["The DFT code calculated U and V by linear response in PBEsol, in the ground state's magnetic order and with no atom moved, and repeated that until they were self-consistent."], "values": {"mean_U_by_linear_response_in_eV": 5.79, "mean_V_to_the_ligands_by_linear_response_in_eV": 0.05, "band_gap_by_PBEsol+U+V_in_eV": 3.02, "largest_moment_of_an_atom_by_PBEsol+U+V_in_μB": 2.67, "d_share_of_the_valence-band_top_by_PBEsol+U+V_in_%": 7}, "structure": {"cell": {"a": 3.745, "c": 6.101}, "sites": [["Co", "1a", 0, 0, 0], ["Br", "2d", "1/3", "2/3", 0.2356]], "relaxed_in": "r²SCAN+U+rVV10 (U = 2.3 eV on Co)", "starting_structure": "a calculated one from the Materials Project"}, "notes_on_the_results": {"notes": ["U: Co 5.79 eV. V: Co–Br 0.05 eV at 2.60 Å. Where the d atoms and their ligands form no network in three dimensions, as here, the response fixes U − V much better than either, and V can come out near zero or under it.", "Raising the d levels of one Co atom drives electrons out of its shell at 0.112 per eV with the potential held, and at 0.0662 once the other electrons have responded. U is roughly the difference of those two rates' reciprocals.", "Occupations of the natural d orbitals, out of 1: Co, 7.25 electrons, majority 1.00 × 5 and minority 0.99 × 2, 0.14 × 2, 0.02.", "Band gap: U and V give 3.02 eV, the same U alone gives 3.01 eV, and plain PBEsol gives 0.11 eV.", "Moments within atomic spheres, with U and V, with the same U alone and with neither, in turn: Co 2.67, 2.68 and 2.45 μB.", "Within 0.3 eV of the k-mesh's band edges, the valence band is 92% Br p and 7% Co d, and the conduction band 94% Co d. Here d is counted on the 2+ ions' orbitals."]}, "run_times": {"this_calculation": ["PBEsol+U+V self-consistent Hubbard parameters by DFPT with ground states and bands (6 atoms, 9 k-points, 16-point q-mesh, spin-polarised): 2.3 min on 4 vCPUs (Intel Xeon)."]}}